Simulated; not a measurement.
{"formula": "K2LiCdBr5", "space_group": "Cmc2_1", "property": "spin–orbit splittings at the band edges", "method": {"name": "r²SCAN with spin–orbit coupling", "program": "dft", "known_error": "In our tests on 11 semiconductors with no atom heavier than tellurium, r²SCAN's split-off energies were typically 5% under the measured ones (in Carrier and Wei, arXiv:cond-mat/0403409), while its gaps are usually too narrow, and its spin splittings have had only one test against measurement (Sakano et al., arXiv:1205.3005)."}, "notes": ["The bands, and so the gap, were made self-consistent with spin–orbit coupling, with no atom moved.", "The remaining notes are on the crystal's structure and ground state.", "The gap of a halide in r²SCAN+rVV10 is typically 25 to 35% too narrow, by our tests."], "values": {"r²SCAN_gap_without_the_coupling_eV": 3.54, "r²SCAN_gap_with_the_coupling_eV": 3.43, "valence_top_at": "Γ", "conduction_bottom_at": "Γ", "valence_spin_splitting_meV": 0, "valence_spin_splitting_coefficient_α_eV_Å": 0.05, "conduction_spin_splitting_meV": 0, "conduction_spin_splitting_coefficient_α_eV_Å": "under 0.05"}, "structure": {"cell": {"a": 4.238, "b": 18.524, "c": 13.367}, "sites": [["K", "4a", 0, 0.1068, 0], ["K", "4a", 0, 0.1284, 0.3716], ["Li", "4a", 0, 0.4412, 0.2432], ["Cd", "4a", 0, 0.2092, 0.6616], ["Br", "4a", 0, 0.0607, 0.6429], ["Br", "4a", 0, 0.2842, 0.0214], ["Br", "4a", 0, 0.3062, 0.3052], ["Br", "4a", 0, 0.3534, 0.6812], ["Br", "4a", 0, 0.5018, 0.4036]], "relaxed_in": "r²SCAN+rVV10", "starting_structure": "a calculated one from the Alexandria database"}, "ground_state": {"method": "r²SCAN+rVV10", "program": "dft", "energy_above_hull_meV_per_atom": 9, "magnetic_order": "none"}, "notes_on_the_results": {"notes": ["Without the coupling, neither edge is a threefold level that lies clear of the other bands, so no split-off energy is given.", "Spins at the valence edge: the band's two branches lie within 1 meV of each other. Near Γ they part by 2αk, with a linear coefficient α of 0.05 eV Å along [1 0 0] and next to nothing across it. The spins keep mostly to one axis, along [0 1 0]. Their component along it makes up 100% of their squared length, with each direction of k weighted by its splitting squared. Rashba's pattern makes up 52% of the spins' squared length, with the same weights.", "Spins at the conduction edge: the band's two branches lie within 1 meV of each other. Near Γ they have no splitting that is linear in k, or one with a coefficient under 0.05 eV Å. The fit gives about 0.008, which is too small to be resolved here."]}, "run_times": {"this_property": ["r²SCAN single point, 2 runs (18 atoms): 19 s (20 k-points) and 27 s (80 k-points) on 4 vCPUs.", "r²SCAN single point with band energies (18 atoms, 20 k-points, bands at 54 k-points): 22 s on 16 vCPUs (Intel Xeon).", "r²SCAN single point with band energies (18 atoms, 20 k-points, bands at 10 k-points): 19 s on 4 vCPUs (AMD EPYC).", "r²SCAN+SOC single point with band energies (18 atoms, 20 k-points, with a search for the band edges over many further k-points): 79 s on 16 vCPUs (AMD EPYC).", "Together these used 31 vCPU-minutes."]}}